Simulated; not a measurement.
{"title": "On α-AlF₃(01-12) with one added AlF₃ unit, SOCl₂ hands one Cl to one Al atom, and leaves with one of the surface's halogen atoms", "sort": "barrier of a ligand exchange", "process": "A model of a step in thermal atomic layer etching. Materials and reagents are varied systematically, so this pair needn't be a known or workable etch.", "equation": "F* + SOCl₂ → Cl* + SOFCl", "notation": "A star marks what is bound to the surface. Each gas is the one written molecule, though some would condense or form dimers, as those of Al and Ga do strongly.", "surface": "α-AlF₃(01-12) with one added AlF₃ unit. The reacting atom is the added Al. It starts with 5 F as neighbours, of which 1 F is terminal. Only paths that hand the ligand to that atom were searched.", "series": [{"series": "On fluorides and fluorinated surfaces, SOCl₂ hands one Cl to a metal atom, and leaves with one of the surface's halogen atoms", "what_changes": "the surface", "here": "α-AlF₃(01-12) with one added AlF₃ unit"}, {"series": "On surfaces of AlF₃, SOCl₂ hands one Cl to a metal atom, and leaves with one of the surface's halogen atoms", "what_changes": "the face or the site", "here": "α-AlF₃(01-12) with one added AlF₃ unit"}, {"series": "On α-AlF₃(01-12) with one added AlF₃ unit, a reagent hands one Cl to one Al atom, and leaves with one of the surface's halogen atoms", "what_changes": "the reagent", "here": "SOCl₂"}], "method": {"slab": "The slab was cut from the crystal, at r²SCAN+rVV10's lattice, as a stoichiometric and nonpolar one whose ending the learned potential PET-MAD chose. Both its sides were relaxed in r²SCAN+rVV10 before its lowest atoms were held. One formula unit was then put on top, in the lowest place that the potential found, as a model of a rough surface. For this record DFT relaxed all but the 56 held atoms of the slab's 196 (Al₄₉F₁₄₇), in a periodic cell of 13.87 by 13.87 Å at 88° (1.92 nm²) that is 27.5 Å high.", "dft": "Plane-wave PAW DFT, with a cutoff of 570 eV (around which the plane waves fade out), the Γ point alone, Gaussian smearing of 0.02 eV and a dipole correction. Each gas is one molecule in a box, at the same cutoff. Structures were converged on r²SCAN+rVV10's own forces, to 0.03 eV/Å unless a doubt says otherwise, by our optimiser, in which a learned potential only chooses the next point. Each energy is then a single point with a search for lower electronic states, magnetic ones included. The values in HSE06-D3(BJ), rev-vdW-DF2, RPBE and ωB97M-V are such single points on r²SCAN+rVV10's structures, and not those methods' own minima or saddles. RPBE has no dispersion term, so can put a state that dispersion binds, as it does a large adsorbed molecule, far too high.", "search": "Paths were searched with the potential PET-MAD (PET-MAD-S 1.6, learned from r²SCAN without spin), with D3(BJ) added. From 30 choices of reacting atoms it relaxed 224 poses with the bonds half made, tried to climb from 39 of them to saddles, and drove the bonds from 20 other starts, and found 24 paths, repeats included. The choices were of these sorts: S goes to a terminal F of the same Al atom; S goes to a bridging F of the same Al atom; S goes to a bridging F that isn't bonded to that Al atom. 3 of the lowest paths were then tried in DFT. The record gives one that runs downhill from the gas if there is one, and otherwise the lowest, preferring those without side reactions. Each saddle has a negative curvature in DFT, and was followed down on both sides. A lower path, or another reaction altogether, may exist. Any barrier between the gas and the path's start wasn't searched for in DFT. Where a path's products lie above its saddle, it was ranked mostly by their energy in the potential. The potential also searched for deeper bound states, from about 30 starts in which the ligand had already passed. By the potential, none was deep enough for its rise to the products to exceed the path's largest.", "zero_point_terms": "They are harmonic, from the vibrations of 11 atoms at and around the reacting bonds, with all the others held.", "warnings": "The optimiser's points go through the program's interface for dynamics, which can warn of a trajectory's energy whenever the search jumps to an unrelated structure. A real change of electronic state at a given structure shows against its single point, and is then listed as a doubt."}, "known_errors": ["This sort missed our check against the temperatures at which chlorosilanes begin to exchange Cl for F on fluoride powders, which tests only an order. Over 14 cases, the path's highest point over the free reagent in r²SCAN+rVV10 put 16 of 22 like pairs (73%) in the measured order, where the mark was 75% and chance gives 50%. No other reagent or sort of surface was tested. Si(CH₃)₄, which doesn't react, lay above SiCl₄ on 5 of the 5 fluorides that have both values, where the mark was 5 of 6. No single step's measured barrier was found.", "A search with twice the effort and another seed led DFT to a highest saddle or a product over 0.1 eV lower in 8 of 28 repeated cases (by up to 1.19 eV), and to another sort of outcome in 3. On bare oxides alone, it found a lower one in 4 of 7. A finer k-mesh changed 14 cases' energies by 0.003 eV on average (0.4% of their mean size), and by at most 0.01.", "Molecules and crystals passed our check of the changes between like cases, against measured or tabulated enthalpies, which include the vibrations that these energies lack. r²SCAN+rVV10's mean errors, with their shares of the enthalpies' mean size, were 0.17 eV (5%) for 19 sublimations of halides, 0.10 eV (9%) for 13 gaseous dimers and adducts, 0.31 eV (33%) for 9 gas reactions that each exchange two to four F for Cl (half of it from InF₃ alone) and 0.33 eV (35%) for 4 reactions that form gaseous acetylacetonates. In the first two groups its values mostly lie above the enthalpies. On r²SCAN+rVV10's structures the four shares were 4, 8, 50 and 52% in HSE06-D3(BJ); 11, 10, 39 and 46% in rev-vdW-DF2; 43, 42, 41 and 53% in RPBE; 4, 5, 35 and 24% in ωB97M-V.", "Energies are electronic ones, extrapolated to no smearing, with no zero-point, thermal or entropy terms and no spin–orbit coupling. They hold for this slab and coverage, and the slab's size wasn't varied for this case."], "doubts": ["Some of these results are doubtful; see the notes after them."], "reacting_bonds": {"site_and_mechanism": "S goes to a bridging F of the same Al atom", "bonds_to_form": ["Cl199–Al193", "S197–F196"], "bonds_to_break": ["S197–Cl199"], "bonds_free_to_break_or_stay": ["F196–Al193"]}, "outcome": "Two saddles were found on the path.", "values": [{"quantity": "barrier", "definition": "The energy of saddle 2 less that of the path's start. It's the path's largest rise from a minimum to a later saddle.", "eV": {"r²SCAN+rVV10": 2.7, "HSE06-D3(BJ)": 2.77, "rev-vdW-DF2": 2.52, "RPBE": 2.46, "ωB97M-V": 2.65}, "agreement": "The slab's 4 methods with dispersion span 0.25 eV, or 9% of r²SCAN+rVV10's value.", "zero_point_term_to_add_eV": {"r²SCAN+rVV10": -0.05}}, {"quantity": "saddle's energy from the gas", "definition": "The energy of saddle 2 less that of the reactants apart. It's negative where the saddle lies below the gas's level.", "eV": {"r²SCAN+rVV10": 1.19, "HSE06-D3(BJ)": 1.31, "rev-vdW-DF2": 1.28, "RPBE": 2.14, "ωB97M-V": 1.05}, "agreement": "The slab's 4 methods with dispersion agree on the sign, and span 0.26 eV, or 22% of r²SCAN+rVV10's value. RPBE, without dispersion, has the same sign as r²SCAN+rVV10.", "zero_point_term_to_add_eV": {"r²SCAN+rVV10": 0.0}}, {"quantity": "reverse barrier", "definition": "The energy of saddle 2 less that of the path's end. It's the largest such rise on the way back from the path's end.", "eV": {"r²SCAN+rVV10": 2.13, "HSE06-D3(BJ)": 2.24, "rev-vdW-DF2": 1.93, "RPBE": 1.89, "ωB97M-V": 2.18}, "agreement": "The slab's 4 methods with dispersion span 0.31 eV, or 15% of r²SCAN+rVV10's value.", "zero_point_term_to_add_eV": {"r²SCAN+rVV10": -0.05}}, {"quantity": "adsorption energy", "definition": "The energy of the path's start less that of the reactants apart. It's negative where the gas binds, before it reacts. Only places near the reacting sites were searched.", "eV": {"r²SCAN+rVV10": -1.51, "HSE06-D3(BJ)": -1.46, "rev-vdW-DF2": -1.24, "RPBE": -0.33, "ωB97M-V": -1.59}, "agreement": "The slab's 4 methods with dispersion agree on the sign, and span 0.35 eV, or 23% of r²SCAN+rVV10's value. RPBE, without dispersion, has the same sign as r²SCAN+rVV10.", "zero_point_term_to_add_eV": {"r²SCAN+rVV10": 0.04}}, {"quantity": "reaction energy", "definition": "The energy of the products apart less that of the reactants apart. It's negative where the step releases energy. The surface after was relaxed from this path's end, and may not be in its lowest form.", "eV": {"r²SCAN+rVV10": 0.52, "HSE06-D3(BJ)": 0.43, "rev-vdW-DF2": 0.54, "RPBE": 0.61, "ωB97M-V": 0.37}, "agreement": "The slab's 4 methods with dispersion agree on the sign, and span 0.17 eV, or 33% of r²SCAN+rVV10's value. RPBE, without dispersion, has the same sign as r²SCAN+rVV10.", "zero_point_term_to_add_eV": {"r²SCAN+rVV10": -0.01}}, {"quantity": "reaction energy before anything leaves", "definition": "The energy of the path's end less that of the reactants apart.", "eV": {"r²SCAN+rVV10": -0.95, "HSE06-D3(BJ)": -0.93, "rev-vdW-DF2": -0.65, "RPBE": 0.25, "ωB97M-V": -1.12}, "agreement": "The slab's 4 methods with dispersion agree on the sign, and span 0.47 eV, or 49% of r²SCAN+rVV10's value. RPBE, without dispersion, has the opposite sign to r²SCAN+rVV10.", "zero_point_term_to_add_eV": {"r²SCAN+rVV10": 0.04}}, {"quantity": "desorption energy of what leaves", "definition": "The energy of the products apart less that of the path's end. It includes the surface's relaxation afterwards, and no barrier to it was searched for.", "eV": {"r²SCAN+rVV10": 1.47, "HSE06-D3(BJ)": 1.36, "rev-vdW-DF2": 1.19, "RPBE": 0.36, "ωB97M-V": 1.5}, "agreement": "The slab's 4 methods with dispersion agree on the sign, and span 0.31 eV, or 21% of r²SCAN+rVV10's value. RPBE, without dispersion, has the same sign as r²SCAN+rVV10.", "zero_point_term_to_add_eV": {"r²SCAN+rVV10": -0.05}}, {"quantity": "reaction energy once the surface has settled", "definition": "The same equation's energy, with the surface after in the lowest form that a separate search found for the ligand on that atom. It was relaxed by DFT, at a cutoff of 570 eV throughout, and no path to it was calculated. This record's doubts don't cover that form.", "eV": {"r²SCAN+rVV10": 0.26, "rev-vdW-DF2": 0.33, "RPBE": 0.32, "HSE06-D3(BJ)": 0.21, "ωB97M-V": 0.13}, "agreement": "The slab's 4 methods with dispersion agree on the sign, and span 0.20 eV, or 77% of r²SCAN+rVV10's value. RPBE, without dispersion, has the same sign as r²SCAN+rVV10."}], "rate_constants": {"about": "log₁₀ of rates in s⁻¹ over one saddle at one site, by harmonic transition-state theory. Each takes its method's energies, and r²SCAN+rVV10's quantum vibrations of the atoms that the zero-point terms cover, with those under 50 cm⁻¹ raised to that. The spread is that of the methods with dispersion. It isn't the whole error, since tunnelling, other paths, anharmonic motion and the other atoms' entropy are left out. None is given where a barrier is too low for the theory, or from a molecule that the method binds by under 3kT. They haven't been checked against measurements, and aren't rates of growth or etching.", "tables": [{"of": "From the gas over saddle 2. It's for a free site and an ideal gas at 1 Torr, and holds while adsorbed molecules mostly desorb again. None is given where they would mostly fill the site.", "rates": [{"celsius": 250, "log10_per_second": {"r²SCAN+rVV10": null, "HSE06-D3(BJ)": null, "rev-vdW-DF2": -12.1, "RPBE": -20.4, "ωB97M-V": null}}, {"celsius": 350, "log10_per_second": {"r²SCAN+rVV10": -9.2, "HSE06-D3(BJ)": -10.2, "rev-vdW-DF2": -10.0, "RPBE": -16.9, "ωB97M-V": -8.1}, "spread_in_decades": 2.1}]}, {"of": "From the path's start over saddle 2. The molecule can desorb instead, so this doesn't rank gases by how readily they react.", "rates": [{"celsius": 150, "log10_per_second": {"r²SCAN+rVV10": -18.6, "HSE06-D3(BJ)": -19.4, "rev-vdW-DF2": -16.5, "RPBE": -15.8, "ωB97M-V": -17.9}, "spread_in_decades": 2.9}, {"celsius": 250, "log10_per_second": {"r²SCAN+rVV10": -12.5, "HSE06-D3(BJ)": -13.1, "rev-vdW-DF2": -10.8, "RPBE": -10.2, "ωB97M-V": -11.9}, "spread_in_decades": 2.3}, {"celsius": 350, "log10_per_second": {"r²SCAN+rVV10": -8.3, "HSE06-D3(BJ)": -8.8, "rev-vdW-DF2": -6.9, "RPBE": -6.4, "ωB97M-V": -7.9}, "spread_in_decades": 1.9}]}, {"of": "Backwards from the path's end over saddle 2. The molecule can desorb instead, so this doesn't rank gases by how readily they react.", "rates": [{"celsius": 150, "log10_per_second": {"r²SCAN+rVV10": -11.9, "HSE06-D3(BJ)": -13.3, "rev-vdW-DF2": -9.5, "RPBE": -9.0, "ωB97M-V": -12.4}, "spread_in_decades": 3.8}, {"celsius": 250, "log10_per_second": {"r²SCAN+rVV10": -7.1, "HSE06-D3(BJ)": -8.2, "rev-vdW-DF2": -5.1, "RPBE": -4.7, "ωB97M-V": -7.5}, "spread_in_decades": 3.1}, {"celsius": 350, "log10_per_second": {"r²SCAN+rVV10": -3.8, "HSE06-D3(BJ)": -4.7, "rev-vdW-DF2": -2.2, "RPBE": -1.9, "ωB97M-V": -4.2}, "spread_in_decades": 2.5}]}]}, "states": {"about": "All of these are r²SCAN+rVV10's, unless a key names another method. An atom's number is its place in the cell, and a bonded neighbour is any atom within about 1.3 times the sum of the covalent radii, which at a saddle can be a mere contact. Energies count from the surface before the step, with any arriving gas far away. An imaginary wavenumber is from DFT's curvature along a direction that the optimiser's model gave, so its size is a lower limit. Stiff vibrations are the harmonic ones above 1300 cm⁻¹, of the atoms around the reacting bonds alone. A slab's gap and edges are those of the whole thin slab at its k-points, surface states and underside included, so they aren't the material's own. Where a molecule has no bound empty level, its LUMO is a state of its box. The dipole is the whole cell's, and is positive where its positive end is on top. A bond is called parted once it's over a fifth longer than at first, so its atoms can still be bonded neighbours.", "in_order": [{"state": "the surface before the step", "is": "a minimum", "lengths_Å": {"F196–Al193": 1.84}, "bonded_neighbours_Å": {"Al193": "F195 1.63, F181 1.83, F196 1.84, F194 1.84, F183 1.85", "F196": "Al34 1.83, Al193 1.84"}, "bader_charges_e": {"Al193": 2.64, "F196": -0.88}, "gap_eV": {"r²SCAN+rVV10": 6.67, "HSE06-D3(BJ)": 8.11}, "band_edges_from_the_vacuum_eV": {"r²SCAN+rVV10": {"highest_filled": -9.94, "lowest_empty": -3.27}, "HSE06-D3(BJ)": {"highest_filled": -11.13, "lowest_empty": -3.02}}, "dipole_e_Å": 0.18}, {"state": "the arriving gas", "is": "a molecule of SOCl₂", "lengths_Å": {"S197–Cl199": 2.09}, "bonded_neighbours_Å": {"S197": "O198 1.44, Cl199 2.09, Cl200 2.09", "Cl199": "S197 2.09"}, "bader_charges_e": {"S197": 1.76, "Cl199": -0.27}, "homo_lumo_gap_eV": {"r²SCAN+rVV10": 4.44, "HSE06-D3(BJ)": 5.38}}, {"state": "the path's start", "is": "a minimum", "energy_eV": -1.51, "lengths_Å": {"Cl199–Al193": 4.3, "S197–F196": 5.21, "S197–Cl199": 2.05, "F196–Al193": 1.84}, "bonded_neighbours_Å": {"Al193": "F195 1.63, F181 1.82, F196 1.84, F194 1.84, F183 1.85", "F196": "Al34 1.84, Al193 1.84", "S197": "O198 1.48, Cl200 2.02, Cl199 2.05", "Cl199": "S197 2.05"}, "bader_charges_e": {"Al193": 2.64, "F196": -0.89, "S197": 1.76, "Cl199": -0.19, "sum over the atoms from the gas": 0.03}, "gap_eV": {"r²SCAN+rVV10": 4.67, "HSE06-D3(BJ)": 5.74}, "dipole_e_Å": 0.94, "other_bonds_since_the_reactants": "Al17–O198 formed"}, {"state": "saddle 1", "is": "a saddle", "energy_eV": 0.19, "lengths_Å": {"Cl199–Al193": 2.6, "S197–F196": 2.73, "S197–Cl199": 2.2, "F196–Al193": 2.44}, "angles_deg": {"S197–Cl199–Al193": 110, "F196–Al193–Cl199": 69, "Cl199–S197–F196": 70, "Al193–F196–S197": 99}, "imaginary_wavenumber_per_cm": 96, "bonded_neighbours_Å": {"Al193": "F195 1.65, F181 1.81, F183 1.82, F194 1.84, Cl199 2.60", "F196": "Al34 1.74", "S197": "O198 1.44, Cl200 2.06, Cl199 2.20", "Cl199": "S197 2.20, Al193 2.60"}, "bader_charges_e": {"Al193": 2.63, "F196": -0.88, "S197": 1.83, "Cl199": -0.36}, "gap_eV": {"r²SCAN+rVV10": 4.22, "HSE06-D3(BJ)": 5.2}, "dipole_e_Å": 0.61}, {"state": "intermediate 1", "is": "a minimum", "energy_eV": 0.06, "lengths_Å": {"Cl199–Al193": 2.41, "S197–F196": 2.42, "S197–Cl199": 2.31, "F196–Al193": 3.24}}, {"state": "saddle 2", "is": "a saddle", "energy_eV": 1.19, "lengths_Å": {"Cl199–Al193": 2.18, "S197–F196": 1.79, "S197–Cl199": 3.32, "F196–Al193": 3.54}, "angles_deg": {"S197–Cl199–Al193": 101, "F196–Al193–Cl199": 54, "Cl199–S197–F196": 59, "Al193–F196–S197": 103}, "imaginary_wavenumber_per_cm": 119, "bonded_neighbours_Å": {"Al193": "F195 1.64, F194 1.86, F183 1.91, F181 1.92, Cl199 2.18", "F196": "S197 1.79, Al34 2.29", "S197": "O198 1.43, F196 1.79, Cl200 2.05", "Cl199": "Al193 2.18"}, "bader_charges_e": {"Al193": 2.6, "F196": -0.67, "S197": 2.08, "Cl199": -0.8}, "gap_eV": {"r²SCAN+rVV10": 3.52, "HSE06-D3(BJ)": 4.62}, "dipole_e_Å": 0.33, "other_bonds_since_the_reactants": "Al34–F196 parted"}, {"state": "the path's end", "is": "a minimum", "energy_eV": -0.95, "lengths_Å": {"Cl199–Al193": 2.34, "S197–F196": 1.57, "S197–Cl199": 5.39, "F196–Al193": 6.29}, "bonded_neighbours_Å": {"Al193": "F195 1.63, F181 1.83, F194 1.83, F183 1.86, Cl199 2.34", "F196": "S197 1.57", "S197": "O198 1.46, F196 1.57, Cl200 2.04", "Cl199": "Al34 2.33, Al193 2.34"}, "bader_charges_e": {"Al193": 2.62, "F196": -0.67, "S197": 2.3, "Cl199": -0.8}, "gap_eV": {"r²SCAN+rVV10": 5.23, "HSE06-D3(BJ)": 6.36}, "dipole_e_Å": 0.92, "other_bonds_since_the_reactants": "Al17–O198 and Al34–Cl199 formed, and Al34–F196 parted"}, {"state": "the surface after the step", "is": "a minimum", "lengths_Å": {"Cl199–Al193": 2.34}, "bonded_neighbours_Å": {"Al193": "F195 1.63, F194 1.83, F181 1.84, F183 1.86, Cl199 2.34", "Cl199": "Al34 2.32, Al193 2.34"}, "bader_charges_e": {"Al193": 2.62, "Cl199": -0.8}, "gap_eV": {"r²SCAN+rVV10": 6.29, "HSE06-D3(BJ)": 7.27}, "band_edges_from_the_vacuum_eV": {"r²SCAN+rVV10": {"highest_filled": -9.55, "lowest_empty": -3.26}, "HSE06-D3(BJ)": {"highest_filled": -10.29, "lowest_empty": -3.02}}, "dipole_e_Å": 0.19, "other_bonds_since_the_reactants": "Al34–Cl199 formed"}, {"state": "the leaving gas", "is": "a molecule of SOClF", "lengths_Å": {"S197–F196": 1.61}, "stiff_vibrations_per_cm": [1303], "bonded_neighbours_Å": {"F196": "S197 1.61", "S197": "O198 1.43, F196 1.61, Cl200 2.09"}, "bader_charges_e": {"F196": -0.67, "S197": 2.22}, "homo_lumo_gap_eV": {"r²SCAN+rVV10": 5.14, "HSE06-D3(BJ)": 6.18}}]}, "structures": {"about": "Positions in Å of the reacting groups and the atoms that hold them, with the vacuum along +z. The minima and saddles are r²SCAN+rVV10's. The slab is periodic in its plane, so two bonded atoms may be printed a cell apart.", "the path's start": "Al17 7.38 0.34 14.69; Al34 3.98 3.79 14.70; F181 3.50 0.84 16.38; F183 1.04 3.38 16.58; Al193 2.30 2.07 16.97; F194 1.06 0.83 16.41; F195 2.37 2.03 18.60; F196 3.59 3.27 16.42; S197 8.11 0.97 17.63; O198 7.81 0.04 16.51; Cl199 6.28 1.37 18.45; Cl200 8.89 -0.24 19.04", "saddle 1": "Al17 7.30 0.41 14.55; Al34 4.00 3.80 14.72; F181 3.39 0.88 16.44; F183 1.13 3.25 16.62; Al193 2.07 1.82 17.24; F194 0.98 0.61 16.37; F195 1.32 1.53 18.68; F196 3.76 3.35 16.38; S197 5.72 2.93 18.24; O198 6.14 1.70 17.62; Cl199 3.75 2.46 19.11; Cl200 6.72 3.12 20.03", "saddle 2": "Al17 7.24 0.47 14.54; Al34 4.09 3.82 14.62; F181 3.21 1.09 16.35; F183 0.53 3.16 16.59; Al193 1.79 1.93 17.33; F194 0.83 0.69 16.34; F195 1.51 1.13 18.73; F196 5.09 2.88 16.45; S197 5.99 2.72 17.98; O198 7.19 2.04 17.62; Cl199 2.83 3.74 17.97; Cl200 4.85 1.29 18.89", "the path's end": "Al17 7.35 0.38 14.69; Al34 4.03 3.83 14.69; F181 3.38 0.81 16.39; F183 0.93 3.29 16.64; Al193 2.13 1.94 17.11; F194 0.95 0.73 16.40; F195 2.00 1.71 18.72; F196 8.38 1.98 17.79; S197 8.26 0.41 17.83; O198 7.84 0.02 16.49; Cl199 3.90 3.47 16.99; Cl200 6.54 0.35 18.93"}, "notes_on_the_results": {"doubts": ["DFT also converged a saddle 0.91 eV lower, on a proposed path that it didn't follow. That may belong to only a part of the step or lead to a poorer product, or the barrier may be that much lower.", "In the path's start, from which the barrier counts, the gas is bonded to Al17 and not to the reacting site. It binds there by 1.51 eV in r²SCAN+rVV10, so much of that value may be its release, and not the reaction's own barrier."]}, "run_times": ["search for a molecule's low forms with the learned potential OrbMol-v2, 2 runs (4 atoms): 10 to 12 s each on 8 vCPUs (AMD EPYC).", "search for the step's paths with the learned potential PET-MAD and D3(BJ) (200 atoms): 10,889 s on 16 vCPUs (AMD EPYC).", "r²SCAN+rVV10 relaxation, with the learned potential PET-MAD choosing the steps, 9 runs (196 to 200 atoms): 77 to 198 s each on 16 vCPUs (AMD EPYC, Intel Xeon).", "r²SCAN+rVV10 single point, with a search for lower electronic states, 14 runs (196 to 200 atoms): 96 to 204 s each on 16 vCPUs (AMD EPYC, Intel Xeon, Intel Xeon 6975P-C).", "r²SCAN+rVV10 relaxation of a molecule in the DFT code, with the learned potential PET-MAD choosing the steps, 3 runs (4 atoms): 16 to 21 s each on 8 vCPUs (AMD EPYC).", "r²SCAN+rVV10 single point of a molecule in the DFT code, with a search for lower electronic states, 5 runs (4 atoms): 19 to 64 s each on 8 vCPUs (AMD EPYC, Intel Xeon).", "r²SCAN+rVV10 search for saddles and their ends in the DFT code, with the learned potential PET-MAD choosing the steps (200 atoms): 13,511 s on 16 vCPUs (AMD EPYC).", "rev-vdW-DF2 single point of a molecule in the DFT code, with a search for lower electronic states, 4 runs (4 atoms): 14 to 41 s each on 8 vCPUs (AMD EPYC).", "RPBE single point of a molecule in the DFT code, with a search for lower electronic states, 4 runs (4 atoms): 9 to 23 s each on 8 vCPUs (AMD EPYC).", "HSE06-D3(BJ) single point of a molecule in the DFT code, with a search for lower electronic states, 4 runs (4 atoms): 22 to 52 s each on 8 vCPUs (AMD EPYC).", "ωB97M-V single point of a molecule in the DFT code, with a search for lower electronic states, 4 runs (4 atoms): 43 to 164 s each on 8 vCPUs (AMD EPYC).", "rev-vdW-DF2 single point, with a search for lower electronic states, 3 runs (196 atoms): 75 to 115 s each on 16 vCPUs (AMD EPYC).", "RPBE single point, with a search for lower electronic states, 3 runs (196 atoms): 58 to 93 s each on 16 vCPUs (AMD EPYC, Intel Xeon).", "HSE06-D3(BJ) single point, with a search for lower electronic states, 3 runs (196 atoms): 17 to 22 s each on one H200.", "ωB97M-V single point, with a search for lower electronic states, 3 runs (196 atoms): 41 to 52 s each on one H200.", "rev-vdW-DF2 single points on 5 structures in the DFT code, with a search for lower electronic states (200 atoms): 799 s on 16 vCPUs (Intel Xeon).", "RPBE single points on 5 structures in the DFT code, with a search for lower electronic states (200 atoms): 376 s on 16 vCPUs (Intel Xeon).", "HSE06-D3(BJ) single points on 5 structures in the DFT code, with a search for lower electronic states (200 atoms): 122 s on one H100.", "ωB97M-V single points on 5 structures in the DFT code, with a search for lower electronic states (200 atoms): 238 s on one H100.", "r²SCAN+rVV10 force constants by finite differences in the DFT code, 6 runs (196 to 200 atoms): 672 to 2,572 s each on 16 vCPUs (AMD EPYC, Intel Xeon, Intel Xeon 6975P-C).", "r²SCAN+rVV10 force constants by finite differences in the DFT code, 2 runs (4 atoms): 74 to 127 s each on 8 vCPUs (AMD EPYC).", "search for bound states with the learned potential PET-MAD and D3(BJ) (200 atoms): 556 s on 16 vCPUs (AMD EPYC).", "search for low forms with the learned potential PET-MAD and D3(BJ) (196 atoms): 1,807 s on 16 vCPUs (Intel Xeon).", "r²SCAN+rVV10 relaxation of a molecule in the DFT code, with the learned potential OrbMol-v2 choosing the steps, 2 runs (4 atoms): 31 to 32 s each on 16 vCPUs (AMD EPYC)."]}